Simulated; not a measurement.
{"formula": "KNa2BS3", "space_group": "Pmmn", "property": "band gap", "method": {"name": "HSE06, without phonons or spin–orbit coupling, but for the values that name the coupling", "program": "dft", "known_error": "In our tests on 150 semiconductors to which it gave 1 to 4 eV, HSE06 missed the measured gap by 0.3 eV on average, and was up to about 1 eV too narrow in ionic ones."}, "notes": ["HSE06's band edges were sought on its k-mesh, at points where the ground state's bands lie at or near their edges, and where its own levels pointed to a narrower gap. So a place that symmetry doesn't fix is usually taken from those bands, and is only rough.", "Coordinates of k are in the reciprocal axes of the conventional cell."], "values": {"band_gap_eV": 3.53, "gap_type": "indirect", "valence_top_at": "zone-boundary point k = (0, 0, 0.5)", "conduction_bottom_at": "near k = (0, 0.23, 0)", "least_direct_gap_eV": 3.69, "least_direct_gap_at": "zone-boundary point k = (0, 0, 0.5)", "band_gap_with_spin_orbit_eV": 3.53}, "structure": {"origin_choice": 2, "cell": {"a": 6.79, "b": 7.239, "c": 6.785}, "sites": [["K", "2a", 0.25, 0.25, 0.0513], ["Na", "4e", 0.25, 0.5324, 0.6134], ["B", "2b", 0.25, 0.75, 0.2135], ["S", "2b", 0.25, 0.75, 0.9461], ["S", "4f", 0.5194, 0.25, 0.6467]], "relaxed_in": "r²SCAN+rVV10", "starting_structure": "a calculated one, made by putting other elements into a structure from the Materials Project or the Crystallography Open Database and relaxing it with the learned potential PET-OMat"}, "ground_state": {"method": "r²SCAN+rVV10", "program": "dft", "energy_above_hull_meV_per_atom": 34, "band_gap_eV": 2.85, "magnetic_order": "none"}, "notes_on_the_results": {"notes": ["Spin–orbit coupling doesn't change the gap in r²SCAN on this structure, and so is taken not to change HSE06's."]}, "run_times": {"this_property": ["HSE06 single point with band energies (14 atoms, 36 k-points, bands at 5 k-points): 19 s on 16 vCPUs (Intel Xeon).", "r²SCAN single point, 2 runs (14 atoms): 9 s (36 k-points) and 43 s (108 k-points) on 4 vCPUs (Intel Xeon).", "r²SCAN single point with band energies (14 atoms, 36 k-points, bands at 67 k-points): 15 s on 16 vCPUs (Intel Xeon).", "r²SCAN single point with band energies, 3 runs (14 atoms, 36 k-points): from 10 s (bands at 6 k-points) to 41 s (bands at 27 k-points) on 4 vCPUs (Intel Xeon), summing to 69 s.", "r²SCAN+SOC single point with band energies (14 atoms, 36 k-points, with a search for the band edges over many further k-points): 9 s on 16 vCPUs (Intel Xeon).", "Together these used 20 vCPU-minutes.", "Of these, the runs added for a study of the band edges with spin–orbit coupling (methods run: r²SCAN, r²SCAN+SOC) used 14 vCPU-minutes.", "A calculation may also rest on runs that weren't added for it."]}}